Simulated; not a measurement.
{"formula": "C2H7Cl2MnNO2", "space_group": "C2/c", "property": "refractive index and optical absorption", "method": {"name": "r²SCAN+U+rVV10 by independent particles, moved to HSE06's gap, without excitons, local fields, phonons or spin–orbit coupling", "program": "dft", "known_error": "We have no test on magnets, and in our tests on 54 other crystals with direct gaps over 1.2 eV, it missed the refractive index measured below the gap by 3% on average."}, "notes": ["In a magnet one shift for all transitions is crude, and those within an ion's own shell, which colour many such crystals, are missing. Local fields would lower the index and the absorption most for light polarised perpendicular to its chains.", "The onsets share the error of HSE06's gap. We have no test on such salts of divalent manganese, and in our tests on ten ionic halides without moments, to which it gave 4 to 6 eV, HSE06 was 1.1 to 2.6 eV narrower than the measured band gap.", "Coordinates of k are in the reciprocal axes of the conventional cell.", "The remaining notes are on the crystal's structure and ground state.", "In our tests on oxides of divalent Mn or Ni, the gap in r²SCAN with a U was mostly too narrow, by up to 1.8 eV.", "r²SCAN+U+rVV10 can choose the wrong magnetic order, or give one to a crystal that really has none."], "caution": "Some of these results are doubtful; see the notes after them.", "structure": {"cell": {"a": 15.122, "b": 6.952, "c": 13.265, "beta": 107.24}, "sites": [["N", "8f", 0.0947, 0.1059, 0.4064], ["H", "8f", -0.0086, 0.2685, 0.8551], ["H", "8f", -0.0007, 0.4792, 0.3757], ["H", "8f", 0.024, 0.1032, 0.3914], ["H", "8f", 0.0663, 0.3624, 0.9735], ["H", "8f", 0.1165, -0.0171, 0.3758], ["H", "8f", 0.1141, 0.2288, 0.3737], ["H", "8f", 0.1255, 0.1091, 0.4862], ["Mn", "8f", 0.2473, 0.3561, 0.2471], ["C", "8f", 0.0384, 0.3868, 0.8886], ["C", "8f", 0.118, 0.3923, 0.8427], ["O", "8f", 0.1468, 0.4464, 0.3216], ["O", "8f", 0.1528, 0.2329, 0.8282], ["Cl", "8f", 0.1302, 0.1015, 0.1456], ["Cl", "8f", 0.1959, 0.3887, 0.6077]], "relaxed_in": "r²SCAN+U+rVV10 (U = 1.7 eV on Mn)", "starting_structure": "a measured one from the Crystallography Open Database"}, "values": {"refractive_index_at_long_wavelengths": 1.64, "electronic_permittivity": 2.7, "refractive_index_at_589_nm": 1.66, "refractive_index_at_589_nm_by_polarisation": {"perpendicular to the ab plane": 1.62, "along a": 1.64, "along b": 1.72}, "birefringence_at_long_wavelengths": 0.095, "birefringence_at_589_nm": 0.101, "abbe_number": 50, "onset_of_direct_absorption_at_1_per_μm_eV": 5.72, "onset_above_band_gap_eV": 0.41, "onset_of_direct_absorption_at_10_per_μm_eV": 6.96, "direct_absorption_at_589_nm_per_μm": 0, "efficiency_of_an_ideal_solar_cell_0.5_μm_thick_by_direct_absorption_percent": 0.0}, "ground_state": {"method": "r²SCAN+U+rVV10", "program": "dft", "energy_above_hull_meV_per_atom": 44, "magnetic_order": "antiferromagnetic"}, "notes_on_the_results": {"notes": ["Every transition is moved up by 1.06 eV, which makes the least direct gap 5.31 eV, as in HSE06. That is also its band gap.", "The transition across r²SCAN+U+rVV10's least direct gap, at the zone-boundary point k = (0.5, 0.5, −0.5), is weak: its Kane energy 2|p|²/m is 0.03 eV, as a mean over polarisations. That is summed over the 2 transitions within about 0.03 eV of the lowest. The first transition at that point whose mean Kane energy is 1 eV or more lies 1.82 eV higher.", "Direct absorption that is under 1 per μm, but can still matter in a thick piece, begins at the least direct gap of 5.31 eV.", "Some polarisation reaches 1 per μm at 5.46 eV, but from 5.53 to 5.69 eV none does, and only at 5.78 eV do they all. The first polarisation lies along b and the last at 28° from a, 90° apart. In between, the strongest absorption falls back to 0.50 per μm, at 5.62 eV.", "Up to 12 eV, the mean ε₂, smoothed, has peaks of 0.30 at 6.3 eV, 2.9 at 8.5 eV and 2.7 at 9.9 eV.", "A weaker band lies below the main absorption, and the onset at 1 per μm may be either's."]}, "run_times": {"this_property": ["HSE06 single point with band energies (60 atoms, 15 k-points, bands at 5 k-points, spin-polarised): 2.3 min on 32 vCPUs (AMD EPYC).", "r²SCAN+U+rVV10 single point with independent-particle optics, 2 runs (60 atoms, 64 k-points, spin-polarised): 5.5 min (1 k-point for the optics, 114 empty bands) and 52 min (174 empty bands) on 16 vCPUs (AMD EPYC).", "Together these used 17 vCPU-hours."]}}